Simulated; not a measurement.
{"formula": "K2TlInSe4", "space_group": "I-4", "property": "electric field gradients and quadrupole couplings", "method": {"name": "r²SCAN+rVV10", "program": "dft", "known_error": "In our tests on 74 crystals, 83 quadrupole couplings of various elements lay typically 10% from the measured ones, and within 25% four times in five, though small ones can be far off."}, "notes": ["The gradients are for atoms at rest. Vzz is the tensor's principal value of largest size. A coupling is the size of eQVzz/h, for the isotope's tabulated quadrupole moment Q (Stone, IAEA, INDC(NDS)-0833, 2021). A site's number counts its element's sites in the structure's order.", "Spin–orbit coupling is left out, which can move the gradients at and beside Tl and In. In our tests it moved some heavy elements' by next to nothing, and Bi's in Bi₂Se₃ by over half.", "We haven't compared a gradient at Tl with measurement, so the known error doesn't cover it.", "The remaining notes are on the crystal's structure and ground state.", "The gap in r²SCAN+rVV10 is typically 20 to 30% too narrow, by our tests."], "caution": "Some of these results are doubtful; see the notes after them.", "structure": {"cell": {"a": 7.619, "c": 8.837}, "sites": [["K", "2a", 0, 0, 0], ["K", "2c", 0, 0.5, 0.25], ["Tl", "2b", 0, 0, 0.5], ["In", "2d", 0, 0.5, 0.75], ["Se", "8g", 0.1862, 0.2549, 0.6273]], "relaxed_in": "r²SCAN+rVV10", "starting_structure": "a calculated one from the Alexandria database"}, "values": {"sites": {"K1": {"Vzz_1e21_V_per_m2": 1.87, "asymmetry": 0.0, "isotope": "39K", "quadrupole_coupling_size_MHz": 2.72, "highest_NQR_line_MHz": 1.36}, "K2": {"Vzz_1e21_V_per_m2": 1.75, "asymmetry": 0.0, "isotope": "39K", "quadrupole_coupling_size_MHz": 2.56, "highest_NQR_line_MHz": 1.28}, "Tl": {"Vzz_1e21_V_per_m2": 21.0, "asymmetry": 0.0}, "In": {"Vzz_1e21_V_per_m2": 10.8, "asymmetry": 0.0, "Vzz_axis": "along c", "isotope": "115In", "quadrupole_coupling_size_MHz": 202, "highest_NQR_line_MHz": 33.7}, "Se": {"Vzz_1e21_V_per_m2": -23.9, "asymmetry": 0.9}}}, "ground_state": {"method": "r²SCAN+rVV10", "program": "dft", "energy_above_hull_meV_per_atom": 58, "magnetic_order": "none"}, "notes_on_the_results": {"notes": ["By Löwdin's projections, In's p orbital along the axis of Vzz holds 0.51 electrons, and the two across it 0.56 each on average. These counts move charge from anions to cations, so they compare only between sites with like neighbours, and to about 0.03 electron. In our tests an imbalance of under 0.2 electron followed the gradient poorly.", "Where the asymmetry is near 1, Vzz's sign and axis say little."]}, "run_times": {"this_property": ["r²SCAN+rVV10 single point with electric field gradients (8 atoms, 192 k-points): 38 s on 4 vCPUs (Intel Xeon).", "r²SCAN+rVV10 single point (8 atoms, 192 k-points): 53 s on 4 vCPUs (Intel Xeon).", "Together these used 6.1 vCPU-minutes."]}}